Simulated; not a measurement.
{"formula": "CsBa2PuO6", "space_group": "P2_1/c", "property": "relaxed structure and formation energy", "method": {"name": "r²SCAN+U (U = 1 eV on Pu)", "program": "dft", "known_error": "On 18 oxides and halides of Np and Pu in our tests, each left out of the fit of its elements' energies, it missed measured formation enthalpies by 0.04 eV per atom on average, but, partly against estimated enthalpies, it put some halides 0.05 to 0.27 too low."}, "notes": ["A learned potential took the relaxation's first steps, and DFT finished it. No distortion of lower symmetry was looked for, except any that an order of spins or orbitals brings, so the crystal may be unstable against one.", "The values with spin–orbit coupling rest on a further run, with no atom moved and the spins started along c. All the others leave it out.", "The hull is built from a list of measured and predicted phases of these elements, in the same method. Most of those were relaxed by a learned potential and then loosely by DFT, which in a few left the potential's cell as it was.", "The energies of the metals with a U, and of O₂, F₂ and Cl₂, each have a shift that is fitted to measured formation enthalpies.", "The density takes Pu's mass number as 244.", "A label such as O1 counts that element's sites, in the structure's order.", "The formation energy is relative to bcc Cs, bcc Ba, Pu's fitted energy and O₂'s fitted energy.", "Our list of phases has no other structure of this formula, so none was compared.", "The moments on plutonium are the spins alone, without the orbital moment, which opposes the spin and is usually as large or larger. The real moments on plutonium, and their order, may be quite different, or they may vanish.", "Plutonium has no stable isotope, so this crystal is radioactive.", "The formation energy isn't corrected for spin–orbit coupling.", "In our tests on NpO₂ and PuO₂, the gap in r²SCAN+U was 0.9 to 1.4 eV too narrow (against the measured gaps in McCleskey et al., J. Appl. Phys. 113, 013515, 2013).", "With spin–orbit coupling a gap in r²SCAN+U is usually too narrow, so it needn't be nearer the real one than the gap without.", "r²SCAN+U can choose the wrong magnetic order, or give one to a crystal that really has none."], "caution": "Some of these results are doubtful; see the notes after them.", "values": {"formation_energy_eV_per_atom": -2.707, "energy_above_hull_meV_per_atom": 0, "band_gap_eV": 2.16, "gap_is_direct": false, "least_direct_gap_eV": 2.28, "density_g_per_cm3": 6.33, "volume_Å3_per_atom": 19.62, "magnetic_order": "ferromagnetic", "kind_of_order_is_decided_in_this_method": false, "net_moment_μB_per_formula_unit": 1.0, "band_gap_with_spin_orbit_eV": 1.69, "dimensions_of_bonding": 3, "is_polar": false, "nearest_neighbours_Å": {"Pu–O": 1.99, "Ba–O": 2.64, "Cs–O": 2.81}, "neighbours": {"Cs": "6 O (2 at 2.81, 2 at 3.17 and 2 at 3.24 Å, the nearest two 180° apart) [4 more O at 3.78 to 3.85 Å]", "Ba": "6 O at 2.64 to 2.81 Å [1 more O at 3.61 Å]", "Pu": "6 O (2 at 1.99, 2 at 2.01 and 2 at 2.03 Å) [PuO₆ octahedron, angles 87 to 93°]", "O1": "1 Pu at 1.99 Å, 2 Ba at 2.69 and 2.81 Å and 1 Cs at 2.81 Å", "O2": "1 Pu at 2.03 Å, 2 Ba at 2.65 and 2.74 Å and 1 Cs at 3.24 Å", "O3": "1 Pu at 2.01 Å, 2 Ba at 2.64 and 2.66 Å and 1 Cs at 3.17 Å"}, "shortest_distances_of_other_pairs_Å": {"Ba–Pu": 3.77, "Cs–Ba": 3.87}, "lowest_mixture_of_other_formulas": [{"formula": "Ba2PuO5", "space_group": "C2/c", "share_of_atoms": 0.64, "formation_energy_eV_per_atom": -3.037, "structure_is_from": "Alexandria"}, {"formula": "Cs5PuO6", "space_group": "C2/m", "share_of_atoms": 0.24, "formation_energy_eV_per_atom": -2.038, "structure_is_from": "Alexandria"}, {"formula": "BaO2", "space_group": "I4/mmm", "share_of_atoms": 0.12, "formation_energy_eV_per_atom": -2.186, "structure_is_from": "the Materials Project"}], "energy_above_that_mixture_meV_per_atom": -12}, "structure": {"cell": {"a": 6.284, "b": 6.838, "c": 11.001, "beta": 123.88}, "sites": [["Cs", "2a", 0, 0, 0], ["Ba", "4e", 0.2221, 0.0247, 0.7302], ["Pu", "2d", 0.5, 0, 0.5], ["O", "4e", 0.2134, 0.1476, 0.4842], ["O", "4e", 0.2375, 0.7075, 0.8737], ["O", "4e", 0.4451, 0.1298, 0.3202]], "relaxed_in": "r²SCAN+U (U = 1 eV on Pu)", "before_relaxation": {"source": "a calculated one from the Alexandria database", "space_group": "P2_1/c", "cell": {"a": 6.334, "b": 6.885, "c": 11.235, "beta": 123.63}, "sites": [["Cs", "2a", 0, 0, 0], ["Ba", "4e", 0.2203, 0.024, 0.7269], ["Pu", "2d", 0.5, 0, 0.5], ["O", "4e", 0.2113, 0.146, 0.4847], ["O", "4e", 0.2424, 0.7102, 0.8774], ["O", "4e", 0.4423, 0.1289, 0.3214]]}}, "notes_on_the_results": {"notes": ["Another state ties with parallel spins, which are shown by convention.", "The lowest orders that were compared lie within 1 meV per magnetic atom of each other, so in this method the crystal would order only below about 10 K, if at all, unless other pairs of spins couple more strongly.", "Through its 6 O, Ba shares edges with 1 Ba and 2 Pu, and corners with 4 Ba (Ba–O–Ba 116 to 126°) and 2 Pu. Through its 6 O, Pu shares edges with 4 Ba, and corners with 4 Ba. That count leaves out Cs.", "The magnetic order is undecided, since the lowest states are too close to rank with confidence.", "The gap depends on the order: in r²SCAN+U and on the same k-points, another state, with opposed spins and no net moment, has a gap that is 0.08 eV wider.", "Occupations of the f shells' natural orbitals, out of 1 for each spin, with U = 1 eV on Pu: Pu, majority 0.99, 0.53, 0.51 × 2, 0.23, 0.22, 0.21 and minority 0.38, 0.35, 0.34, 0.20 × 2, 0.18, 0.00. These 5f orbitals are found without spin–orbit coupling, which would mix them, so the real states are combinations of them.", "The electrons with a U may settle in several states, and this is the lowest that a search found in this cell.", "The band gap runs from the top of the valence bands at Γ in the minority spin to the bottom of the conduction bands at the zone-boundary point k = (0.5, 0, 0) in the other. The least direct gap within one spin lies at Γ. Here k is in the reciprocal axes of the conventional cell."]}, "run_times": {"relaxation_and_ground_state": ["The learned potential PET-OMat, first guess at the structure, which DFT may not use (20 atoms): 12 s on 4 vCPUs (Intel Xeon).", "r²SCAN+U single point, 8 runs (20 atoms): from 11 s (24 k-points, light settings) to 1.7 min (24 k-points, spin-polarised) on 4 vCPUs, summing to 6.2 min.", "r²SCAN+U single point, 12 runs (spin-polarised): from 18 s (40 atoms, 12 k-points, light settings) to 2.1 min (40 atoms, 64 k-points) on 16 vCPUs, summing to 9.3 min.", "r²SCAN+U search for the lowest filling of the orbitals, 2 runs (20 atoms, 8 k-points, spin-polarised, light settings): 28 s to 3.3 min each on 4 vCPUs (Intel Xeon).", "r²SCAN+U relaxation (20 atoms, 24 k-points, spin-polarised, 10 steps): 2.5 min on 16 vCPUs (Intel Xeon).", "r²SCAN+U single point with band energies, 4 runs (20 atoms, spin-polarised): from 14 s (24 k-points, bands at 14 k-points) to 1.7 min (128 k-points, bands at 20 k-points) on 16 vCPUs, summing to 3.2 min.", "r²SCAN+U+SOC single point with band energies, 2 runs (20 atoms, 24 k-points): 2.1 min (bands at 14 k-points) and 9.6 min (with a search for the band edges over many further k-points) on 16 vCPUs.", "Together these used 7.8 vCPU-hours."]}}